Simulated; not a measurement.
{"formula": "FeF6", "space_group": "C2/c", "property": "Bader charges", "method": {"name": "r²SCAN+U+rVV10 (U = 2.5 eV on Fe), with Bader's analysis of the density", "program": "our DFT code", "known_error": "In our tests on over 100 crystals, our DFT code's and VASP's mean charges of an element differed by 0.01 e in the median, and by about 0.3 e at most, in perchlorates, where our DFT code's match a calculation with all the electrons."}, "notes": ["Sites are numbered by element in the order of the structure's list, and are given only where an element's atoms differ by 0.05 e or more.", "A Bader charge is not an oxidation state: in a salt it's usually smaller, and in an alloy it also counts how the atoms share the space.", "Our own script averages the atoms' charges, and gives any maximum of the density on a bond between two like atoms of a non-metal or metalloid to those atoms.", "The remaining notes are on the crystal's structure and ground state.", "In our tests on five chlorides and bromides, the gap in r²SCAN with a U was up to 1.5 eV too narrow. We have tested no fluoride, whose gap may be several eV too narrow.", "r²SCAN+U+rVV10 can choose the wrong magnetic order, or give one to a crystal that really has none."], "caution": "The crystal's structure or ground state is in some doubt; see the notes after the results.", "structure": {"cell": {"a": 2.997, "b": 9.318, "c": 13.974, "beta": 102.87}, "sites": [["Fe", "4c", 0.25, 0.25, 0], ["F", "8f", 0.0478, 0.0457, 0.7033], ["F", "8f", 0.2382, 0.372, 0.4635], ["F", "8f", 0.1286, 0.3248, 0.8855]], "relaxed_in": "r²SCAN+U+rVV10 (U = 2.5 eV on Fe)", "starting_structure": "a calculated one from the Materials Project"}, "values": {"mean_charges_e": {"Fe": 2.22, "F": -0.37}, "charges_of_unlike_sites_e": {"F1": 0.0, "F2": -0.63, "F3": -0.48}, "mean_basin_volumes_Å3": {"Fe": 6.6, "F": 13.9}}, "ground_state": {"method": "r²SCAN+U+rVV10", "program": "our DFT code", "energy_above_hull_meV_per_atom": 59, "magnetic_order": "ferromagnetic", "kind_of_order_is_decided_in_this_method": false}, "notes_on_the_results": {"notes": ["The basins leave out 5% of the cell, where the density is under 0.001 electrons per bohr³.", "The remaining notes are on the crystal's structure and ground state.", "The magnetic order is undecided, since the lowest states are too close to rank with confidence."]}, "run_times": {"this_property": ["Our DFT code, r²SCAN+U+rVV10 single point with Bader charges (14 atoms, 216 k-points, spin-polarised): 28 s on 16 vCPUs (AMD EPYC)."]}}